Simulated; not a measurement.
{"material": "Dy on GaAs(001)", "family": "semiconductors under one contact", "design": {"semiconductor": "GaAs", "face": "(001)", "contact": "Dy"}, "name": "Dy on GaAs(001)", "semiconductor": "GaAs", "semiconductor_face": "(001)", "contact": "Dy", "contact_structure": "hcp", "contact_space_group": "P6_3/mmc", "spin": "none, so any magnetic order is left out", "terminating_element": null, "segregated_element": null, "method": "Periodic cells of alternating semiconductor and contact, each with two interfaces and its own orientation of the contact, which takes the strain. The learned potential PET-MAD chose each cell's endings and arrangement. Our DFT code then relaxed all but the semiconductor's middle in r²SCAN (PAW, 480 eV). A barrier joins r²SCAN's Fermi level to the bulk's HSE06 band edges through the electrostatic potential in that middle, with spin–orbit coupling in the valence edge. It and the interface energy are means of the cell's two interfaces. The interface energy is against the bulk semiconductor and the strained contact, whose strain energy is the learned potential's, at the chemical potentials given, which are in the middle of any range that is left free, and against the pure element for any added atoms. That with no reservoir has each cell at the potentials that favour it least, of those that the two crystals allow. A relaxation has settled once its forces are under 0.12 eV/Å and the next step promises under 0.03 eV, or once they are under 0.35 eV/Å and two steps have gained under 0.03 eV.", "check_against_measurements": {"summary": "The calculated electron barriers were compared with 84 published values, for cleanly laid metals and a few silicides on 16 semiconductors, and their difference between two semiconductors under one contact was 0.42 eV off (root mean square), or 0.38 eV without two partly finished cases. Diamond, SiC, GaN and ZnO were then set aside, as their barriers had been 0.6 to 1.2 eV off in separate checks of changing the contact, and on the other eleven it was 0.30 eV off, against 0.58 eV for predicting none, with barriers that were 0.16 eV too low on average, and nearly 0.4 eV on ZnS, ZnTe and CdTe. The difference between two contacts on one III–V crystal was worse than predicting none, and so was that between two nitrides or other such compounds on Si or Ge. On Ge, counting a later comparison, six of the seven contacts that were calculated under 0.35 eV measure 0.49 to 0.60. The ordered alloys, InAs, GaSb, AlSb, AlP, BP, BAs, BeTe, CdSe, the polar faces of CdS, compound contacts on any of these but Si and Ge, hole barriers, interface energies and the effect of changing the face are unchecked.", "properties": {"electron barrier": {"bar": "missed, with an error in a change of 0.42 eV, against a bar of 0.40 and 1.50 for predicting no change, once two partly finished cases are counted", "least_change_taken_as_resolved": "0.45 eV"}}, "failed": {"a barrier's change between two contacts on one III–V crystal": "an error in a change of 0.22 eV, against a bar of 0.40 and 0.17 for predicting no change", "a barrier's change between two nitrides or other such compounds on Si or Ge": "an error in a change of 0.36 eV, against a bar of 0.40 and 0.26 for predicting no change"}}, "known_limit": "Where our DFT code holds a lanthanide's 4f shell in the core, it uses pslibrary's PAW files with an added f projector. That projector was set by agreement with VASP, so a repeat in VASP isn't wholly independent.", "notes": ["arsenic's chemical potential is against its layers as r²SCAN relaxed them, which lie much further apart than in grey arsenic", "the 4f electrons of Dy are held in the core, as for a trivalent atom", "every interface is clean and at 0 K; the search lets the outer 3 to 4 Å of each crystal mix, which for a reactive metal can take up most or all of the contact, as that may be only 11 Å thick", "the search is short and can miss the lowest arrangement, and the barriers have no image lowering or band bending", "the k-mesh is shifted to leave out the zone's centre, so states at a band's very edge aren't sampled; a negative barrier means that the Fermi level lies in the band, and its size is rough", "VASP supplied the band edges' small steps from the k-mesh to the true extrema, and the spin–orbit shift", "the learned potential was given Y in place of Dy"], "caution": "Some of these results are doubtful; see the notes after them.", "electron_barrier_eV": 0.28, "hole_barrier_eV": 0.94, "hse06_band_gap_eV": 1.23, "interface_energy_J_per_m2": -3.62, "interface_energy_with_no_reservoir_J_per_m2": -3.26, "values_are": "means over the cells", "cells_without_a_result": 0, "barrier_standard_error_eV": 0.14, "barrier_standard_error_is": "from the difference between a cell's two interfaces", "chemical_potentials_against_the_elements_eV": {"Ga": -0.45, "As": -0.45, "Dy": 0.0}, "cells": [{"contact_face": "(10-10)", "contact_strains_percent": [-1.2, -3.8], "area_angstrom2": 96.5, "formula": "As57Dy38Ga48", "electron_barrier_eV": 0.14, "hole_barrier_eV": 1.08, "interface_energy_J_per_m2": -3.84, "rough_electron_barriers_at_the_semiconductors_upper_and_lower_faces_from_the_field_in_its_middle_eV": [0.09, 0.2], "k_mesh": [4, 4, 1], "largest_force_eV_per_angstrom": 0.098, "relaxation_settled": true, "thickest_mixed_layer_angstrom": 7.8, "contact_atoms": 38, "contact_atoms_over_3.6_angstrom_from_the_semiconductors": 0, "structure_from_the_learned_potential": {"lattice_angstrom": [[4.01, 8.019, 0.0], [-8.019, 8.019, 0.0], [1.9, -3.852, 35.451]], "species": ["As", "As", "Dy", "As", "Dy", "As", "Dy", "Dy", "Dy", "Dy", "Dy", "Dy", "As", "As", "As", "Ga", "Dy", "Ga", "As", "Ga", "Ga", "Dy", "Dy", "Dy", "Ga", "Ga", "Dy", "Dy", "As", "As", "As", "As", "As", "As", "Ga", "Ga", "Ga", "Ga", "Ga", "Ga", "As", "As", "As", "As", "As", "As", "Ga", "Ga", "Ga", "Ga", "Ga", "Ga", "As", "As", "As", "As", "As", "As", "Ga", "Ga", "Ga", "Ga", "Ga", "Ga", "As", "As", "As", "As", "As", "As", "Ga", "Ga", "Ga", "Ga", "Ga", "Ga", "As", "As", "As", "As", "As", "As", "Ga", "Ga", "Ga", "Ga", "Ga", "Ga", "As", "As", "As", "As", "As", "As", "Ga", "Ga", "Ga", "Ga", "Ga", "Ga", "As", "As", "As", "As", "As", "As", "Dy", "Dy", "Dy", "Ga", "Dy", "Ga", "Ga", "Dy", "Dy", "Ga", "Dy", "As", "Ga", "As", "Ga", "Dy", "Dy", "Dy", "Dy", "As", "As", "As", "Dy", "Dy", "Dy", "As", "As", "Dy", "Dy", "Dy", "Dy", "Dy", "Dy", "Dy", "Dy", "Dy", "Dy"], "cartesian_positions_angstrom": [[-0.351, 11.134, -16.5], [-3.903, 9.643, -15.486], [-2.101, 4.879, -15.881], [-3.576, 13.736, -15.319], [1.532, 6.393, -15.065], [-1.013, 1.016, -15.083], [-6.233, 8.216, -14.778], [-5.215, 4.873, -14.068], [0.532, 9.934, -13.843], [-4.484, 11.519, -13.494], [-2.702, 7.82, -13.212], [-0.013, 3.173, -13.361], [-2.49, 4.663, -13.069], [0.232, 7.434, -12.602], [-2.013, 10.696, -12.278], [1.619, 5.303, -12.213], [3.167, 7.867, -12.07], [-5.49, 7.025, -12.041], [-6.149, 9.496, -12.007], [-2.034, 2.63, -11.301], [-3.159, 7.191, -10.547], [-4.27, 4.536, -10.717], [-0.822, 5.597, -10.578], [-0.405, 9.131, -10.369], [-2.785, 14.187, -9.96], [2.712, 5.803, -9.973], [-3.996, 9.966, -9.991], [0.245, 2.01, -9.53], [2.077, 7.986, -8.856], [-2.126, 11.96, -8.657], [-2.03, 3.76, -8.75], [-5.896, 11.937, -8.56], [-5.962, 8.035, -8.531], [-2.091, 8.041, -8.447], [-0.028, 11.959, -7.189], [0.105, 8.034, -7.181], [-3.999, 16.044, -7.11], [-3.991, 12.024, -7.009], [-0.019, 4.089, -7.125], [-4.064, 7.947, -6.973], [-0.02, 2.038, -5.709], [0.014, 6.058, -5.717], [0.006, 10.002, -5.714], [-4.005, 5.913, -5.681], [-4.006, 10.004, -5.635], [-4.016, 14.061, -5.678], [-6.015, 6.015, -4.253], [-6.015, 10.024, -4.253], [2.005, 6.015, -4.253], [-2.005, 2.005, -4.253], [-2.005, 6.015, -4.253], [-2.005, 10.024, -4.253], [-6.015, 8.019, -2.835], [2.005, 4.01, -2.835], [2.005, 8.019, -2.835], [-2.005, 4.01, -2.835], [-2.005, 8.019, -2.835], [-2.005, 12.029, -2.835], [-4.01, 4.01, -1.418], [-4.01, 8.019, -1.418], [-4.01, 12.029, -1.418], [0.0, 0.0, -1.418], [0.0, 4.01, -1.418], [0.0, 8.019, -1.418], [-4.01, 6.015, 0.0], [-4.01, 10.024, 0.0], [-4.01, 14.034, 0.0], [0.0, 2.005, 0.0], [0.0, 6.015, 0.0], [0.0, 10.024, 0.0], [-2.005, 2.005, 1.418], [-2.005, 6.015, 1.418], [-2.005, 10.024, 1.418], [-6.015, 6.015, 1.418], [-6.015, 10.024, 1.418], [2.005, 6.015, 1.418], [-2.005, 4.01, 2.835], [-2.005, 8.019, 2.835], [-2.005, 12.029, 2.835], [-6.015, 8.019, 2.835], [2.005, 4.01, 2.835], [2.005, 8.019, 2.835], [0.0, 0.0, 4.253], [0.0, 4.01, 4.253], [0.0, 8.019, 4.253], [-4.01, 4.01, 4.253], [-4.01, 8.019, 4.253], [-4.01, 12.029, 4.253], [0.104, 2.017, 5.709], [-0.098, 5.998, 5.699], [0.065, 10.034, 5.628], [-3.963, 6.008, 5.688], [-4.047, 10.02, 5.676], [-4.017, 14.032, 5.737], [-5.908, 6.088, 7.105], [-1.987, 9.957, 6.931], [1.877, 5.896, 7.066], [-1.929, 2.168, 7.022], [-5.95, 10.034, 7.252], [-2.049, 5.977, 7.247], [-2.158, 11.943, 8.438], [2.006, 8.059, 8.369], [-2.237, 8.107, 8.574], [-2.005, 3.966, 8.737], [-5.933, 8.052, 8.844], [1.934, 4.014, 8.858], [-4.018, 14.102, 9.293], [-0.072, 1.939, 9.696], [-3.949, 10.191, 10.002], [-5.28, 4.404, 10.749], [-0.048, 10.034, 9.34], [-0.867, 7.139, 10.41], [1.544, 7.924, 10.786], [-2.494, 5.02, 11.67], [-5.536, 7.278, 11.713], [-3.387, 12.928, 11.987], [1.763, 4.943, 11.739], [-2.902, 8.142, 12.117], [-6.16, 10.091, 12.263], [-0.462, 3.083, 12.325], [-1.017, 12.596, 13.394], [-0.721, 0.31, 12.888], [-0.31, 7.687, 13.236], [-3.391, 10.485, 13.74], [0.91, 10.776, 14.68], [-6.293, 8.639, 14.51], [-1.666, 5.311, 14.606], [2.001, 6.216, 14.508], [-3.163, 13.765, 14.817], [-3.722, 7.138, 14.89], [0.679, 3.638, 14.885], [-1.396, 9.117, 15.737], [-0.893, 2.722, 17.197], [-4.778, 16.239, 16.23], [-2.854, 4.884, 17.339], [-5.644, 9.864, 17.152], [-0.032, 6.747, 16.509], [-2.097, 11.463, 17.311], [-5.861, 6.742, 18.264], [0.32, 4.483, 19.016], [-2.706, 8.078, 18.321], [-4.893, 13.172, 17.777], [0.516, 9.794, 18.082]]}, "structure_relaxed_in_r2scan": {"lattice_angstrom": [[4.01, 8.019, 0.0], [-8.019, 8.019, 0.0], [1.794, -3.845, 35.331]], "species": ["As", "As", "Dy", "As", "Dy", "As", "Dy", "Dy", "Dy", "Dy", "Dy", "Dy", "As", "As", "As", "Ga", "Dy", "Ga", "As", "Ga", "Ga", "Dy", "Dy", "Dy", "Ga", "Ga", "Dy", "Dy", "As", "As", "As", "As", "As", "As", "Ga", "Ga", "Ga", "Ga", "Ga", "Ga", "As", "As", "As", "As", "As", "As", "Ga", "Ga", "Ga", "Ga", "Ga", "Ga", "As", "As", "As", "As", "As", "As", "Ga", "Ga", "Ga", "Ga", "Ga", "Ga", "As", "As", "As", "As", "As", "As", "Ga", "Ga", "Ga", "Ga", "Ga", "Ga", "As", "As", "As", "As", "As", "As", "Ga", "Ga", "Ga", "Ga", "Ga", "Ga", "As", "As", "As", "As", "As", "As", "Ga", "Ga", "Ga", "Ga", "Ga", "Ga", "As", "As", "As", "As", "As", "As", "Dy", "Dy", "Dy", "Ga", "Dy", "Ga", "Ga", "Dy", "Dy", "Ga", "Dy", "As", "Ga", "As", "Ga", "Dy", "Dy", "Dy", "Dy", "As", "As", "As", "Dy", "Dy", "Dy", "As", "As", "Dy", "Dy", "Dy", "Dy", "Dy", "Dy", "Dy", "Dy", "Dy", "Dy"], "cartesian_positions_angstrom": [[-0.29, 11.132, -16.508], [-3.923, 9.555, -15.436], [-2.043, 4.885, -15.872], [-3.52, 13.725, -15.288], [1.612, 6.384, -15.013], [-0.985, 0.986, -15.085], [-6.236, 8.176, -14.692], [-5.182, 4.844, -14.012], [0.568, 9.89, -13.846], [-4.448, 11.468, -13.478], [-2.64, 7.739, -13.305], [0.024, 3.126, -13.374], [-2.475, 4.611, -13.065], [0.297, 7.42, -12.578], [-1.971, 10.648, -12.261], [1.681, 5.27, -12.212], [3.198, 7.823, -12.035], [-5.417, 7.012, -11.969], [-6.153, 9.516, -11.971], [-1.994, 2.606, -11.41], [-3.128, 7.188, -10.608], [-4.174, 4.458, -10.628], [-0.804, 5.523, -10.641], [-0.339, 9.066, -10.372], [-2.739, 14.158, -9.921], [2.736, 5.754, -9.938], [-3.955, 9.943, -10.005], [0.215, 2.026, -9.537], [2.087, 7.962, -8.864], [-2.102, 11.973, -8.618], [-2.02, 3.771, -8.636], [-5.905, 11.902, -8.522], [-6.014, 8.052, -8.494], [-2.163, 8.073, -8.478], [-0.007, 11.987, -7.154], [0.045, 8.066, -7.224], [-4.036, 16.049, -7.094], [-3.987, 12.014, -7.009], [-0.026, 4.104, -7.097], [-4.086, 7.964, -6.979], [-0.021, 2.046, -5.684], [0.014, 6.095, -5.707], [-0.002, 10.011, -5.692], [-4.016, 5.94, -5.658], [-4.008, 10.005, -5.619], [-4.02, 14.055, -5.666], [-6.015, 6.015, -4.253], [-6.015, 10.024, -4.253], [2.005, 6.015, -4.253], [-2.005, 2.005, -4.253], [-2.005, 6.015, -4.253], [-2.005, 10.024, -4.253], [-6.015, 8.019, -2.835], [2.005, 4.01, -2.835], [2.005, 8.019, -2.835], [-2.005, 4.01, -2.835], [-2.005, 8.019, -2.835], [-2.005, 12.029, -2.835], [-4.01, 4.01, -1.418], [-4.01, 8.019, -1.418], [-4.01, 12.029, -1.418], [0.0, 0.0, -1.418], [0.0, 4.01, -1.418], [0.0, 8.019, -1.418], [-4.01, 6.015, 0.0], [-4.01, 10.024, 0.0], [-4.01, 14.034, 0.0], [0.0, 2.005, 0.0], [0.0, 6.015, 0.0], [0.0, 10.024, 0.0], [-2.005, 2.005, 1.418], [-2.005, 6.015, 1.418], [-2.005, 10.024, 1.418], [-6.015, 6.015, 1.418], [-6.015, 10.024, 1.418], [2.005, 6.015, 1.418], [-2.005, 4.01, 2.835], [-2.005, 8.019, 2.835], [-2.005, 12.029, 2.835], [-6.015, 8.019, 2.835], [2.005, 4.01, 2.835], [2.005, 8.019, 2.835], [0.0, 0.0, 4.253], [0.0, 4.01, 4.253], [0.0, 8.019, 4.253], [-4.01, 4.01, 4.253], [-4.01, 8.019, 4.253], [-4.01, 12.029, 4.253], [0.106, 2.018, 5.683], [-0.092, 6.001, 5.69], [0.056, 10.038, 5.625], [-3.963, 6.014, 5.676], [-4.046, 10.015, 5.676], [-4.022, 14.041, 5.702], [-5.927, 6.105, 7.082], [-1.991, 9.956, 6.949], [1.888, 5.902, 7.07], [-1.925, 2.154, 6.999], [-5.964, 10.04, 7.259], [-2.049, 5.978, 7.239], [-2.184, 11.965, 8.412], [2.031, 8.079, 8.354], [-2.236, 8.089, 8.585], [-1.998, 3.956, 8.698], [-5.926, 8.034, 8.836], [1.91, 4.014, 8.875], [-4.036, 14.083, 9.298], [-0.068, 1.94, 9.716], [-3.955, 10.239, 10.044], [-5.278, 4.439, 10.682], [-0.058, 10.064, 9.372], [-0.87, 7.214, 10.461], [1.574, 7.93, 10.771], [-2.487, 5.017, 11.663], [-5.522, 7.276, 11.68], [-3.387, 12.952, 11.988], [1.758, 4.913, 11.732], [-2.921, 8.196, 12.139], [-6.201, 10.05, 12.159], [-0.478, 3.051, 12.302], [-1.004, 12.468, 13.307], [-0.673, 0.199, 12.877], [-0.25, 7.677, 13.205], [-3.473, 10.531, 13.763], [0.927, 10.724, 14.665], [-6.253, 8.633, 14.497], [-1.681, 5.299, 14.557], [2.084, 6.072, 14.511], [-3.021, 13.78, 14.839], [-3.67, 7.203, 14.847], [0.642, 3.578, 14.834], [-1.418, 9.095, 15.747], [-0.994, 2.713, 17.052], [-4.77, 16.172, 16.204], [-2.954, 4.898, 17.218], [-5.62, 9.78, 17.16], [-0.002, 6.742, 16.392], [-2.183, 11.426, 17.317], [-5.895, 6.714, 18.196], [0.259, 4.513, 18.861], [-2.653, 8.006, 18.272], [-4.944, 13.121, 17.653], [0.507, 9.851, 18.056]]}}, {"contact_face": "(10-10)", "contact_strains_percent": [4.1, 1.4], "area_angstrom2": 64.3, "formula": "As39Dy29Ga32", "electron_barrier_eV": 0.42, "hole_barrier_eV": 0.8, "interface_energy_J_per_m2": -3.41, "rough_electron_barriers_at_the_semiconductors_upper_and_lower_faces_from_the_field_in_its_middle_eV": [0.14, 0.71], "k_mesh": [6, 2, 1], "largest_force_eV_per_angstrom": 0.119, "relaxation_settled": true, "thickest_mixed_layer_angstrom": 6.5, "contact_atoms": 29, "contact_atoms_over_3.6_angstrom_from_the_semiconductors": 1, "structure_from_the_learned_potential": {"lattice_angstrom": [[4.01, 4.01, 0.0], [-8.019, 8.019, 0.0], [-3.217, 3.779, 37.737]], "species": ["As", "Dy", "Dy", "Dy", "As", "As", "As", "Dy", "Dy", "As", "Ga", "Dy", "Dy", "Ga", "As", "Dy", "Ga", "Ga", "As", "As", "As", "As", "Ga", "Ga", "Ga", "Ga", "As", "As", "As", "As", "Ga", "Ga", "Ga", "Ga", "As", "As", "As", "As", "Ga", "Ga", "Ga", "Ga", "As", "As", "As", "As", "Ga", "Ga", "Ga", "Ga", "As", "As", "As", "As", "Ga", "Ga", "Ga", "Ga", "As", "As", "As", "As", "Ga", "Ga", "Ga", "Ga", "As", "As", "As", "As", "Dy", "Ga", "Ga", "Ga", "Dy", "Dy", "Ga", "Dy", "Dy", "Dy", "As", "Dy", "As", "As", "As", "Dy", "Dy", "Dy", "Dy", "Dy", "As", "Dy", "Dy", "Dy", "Dy", "Dy", "Dy", "Dy", "Dy", "Dy"], "cartesian_positions_angstrom": [[-1.802, 1.136, -16.456], [-6.696, 8.167, -15.533], [-3.692, 5.421, -14.943], [-2.464, 2.237, -13.376], [-1.116, 5.097, -13.682], [-4.319, 7.9, -13.802], [-2.243, 9.974, -13.789], [-5.062, 10.618, -13.361], [-1.83, 7.621, -12.266], [0.264, 1.495, -13.151], [-3.121, 4.888, -11.773], [-5.318, 7.059, -11.25], [-0.127, 3.901, -11.155], [1.076, 6.534, -10.545], [-4.004, 9.798, -10.906], [-0.485, 0.539, -10.465], [-1.652, 6.055, -9.752], [1.833, 2.131, -9.664], [-1.944, 8.268, -8.773], [-1.958, 3.918, -8.58], [-6.048, 7.954, -8.555], [1.902, 4.224, -8.307], [-0.065, 8.038, -7.182], [-3.933, 8.039, -7.219], [-0.072, 3.953, -6.952], [-7.993, 7.954, -7.037], [0.003, 1.943, -5.623], [-0.023, 6.044, -5.683], [-3.99, 6.03, -5.734], [-4.007, 9.963, -5.672], [-6.015, 6.015, -4.253], [2.005, 2.005, -4.253], [2.005, 6.015, -4.253], [-2.005, 6.015, -4.253], [-6.015, 8.019, -2.835], [2.005, 4.01, -2.835], [-2.005, 4.01, -2.835], [-2.005, 8.019, -2.835], [-4.01, 4.01, -1.418], [-4.01, 8.019, -1.418], [4.01, 4.01, -1.418], [0.0, 4.01, -1.418], [-4.01, 6.015, 0.0], [-4.01, 10.024, 0.0], [0.0, 2.005, 0.0], [0.0, 6.015, 0.0], [2.005, 6.015, 1.418], [-2.005, 6.015, 1.418], [-6.015, 6.015, 1.418], [2.005, 2.005, 1.418], [-2.005, 4.01, 2.835], [-2.005, 8.019, 2.835], [-6.015, 8.019, 2.835], [2.005, 4.01, 2.835], [4.01, 4.01, 4.253], [0.0, 4.01, 4.253], [0.0, 8.019, 4.253], [-4.01, 8.019, 4.253], [-0.002, 2.004, 5.697], [0.036, 6.014, 5.669], [-4.026, 6.02, 5.677], [-4.043, 10.017, 5.699], [-2.028, 9.97, 7.071], [-1.999, 5.912, 7.02], [-1.98, 2.013, 7.13], [1.98, 2.08, 7.127], [-1.87, 7.906, 8.518], [-6.065, 8.003, 8.542], [1.901, 4.063, 8.672], [-1.836, 4.03, 8.597], [-0.095, 5.679, 10.232], [-3.908, 7.503, 9.923], [-3.65, 4.714, 10.089], [3.856, 4.126, 10.21], [-2.183, 9.856, 10.598], [2.02, 1.955, 10.71], [-1.112, 2.388, 11.399], [-3.34, 3.825, 13.035], [-3.793, 7.621, 12.904], [-3.7, 11.79, 13.092], [-1.42, 5.907, 12.857], [0.51, 4.03, 13.794], [-1.753, 9.582, 13.554], [-5.686, 9.778, 13.596], [-1.339, 1.874, 14.138], [-1.587, 6.755, 15.733], [-3.853, 9.644, 15.815], [-2.393, 2.729, 16.573], [-4.803, 6.437, 16.197], [0.799, 1.356, 16.216], [-0.075, 4.394, 17.031], [-0.145, 6.18, 19.706], [-2.527, 8.537, 18.696], [2.698, 3.541, 18.322], [-3.161, 5.213, 18.921], [-5.803, 8.106, 19.273], [-0.359, 2.557, 19.444], [-3.169, 7.066, 22.109], [-3.757, 10.202, 21.411], [1.771, 4.438, 21.594]]}, "structure_relaxed_in_r2scan": {"lattice_angstrom": [[4.01, 4.01, 0.0], [-8.019, 8.019, 0.0], [-3.227, 3.764, 37.553]], "species": ["As", "Dy", "Dy", "Dy", "As", "As", "As", "Dy", "Dy", "As", "Ga", "Dy", "Dy", "Ga", "As", "Dy", "Ga", "Ga", "As", "As", "As", "As", "Ga", "Ga", "Ga", "Ga", "As", "As", "As", "As", "Ga", "Ga", "Ga", "Ga", "As", "As", "As", "As", "Ga", "Ga", "Ga", "Ga", "As", "As", "As", "As", "Ga", "Ga", "Ga", "Ga", "As", "As", "As", "As", "Ga", "Ga", "Ga", "Ga", "As", "As", "As", "As", "Ga", "Ga", "Ga", "Ga", "As", "As", "As", "As", "Dy", "Ga", "Ga", "Ga", "Dy", "Dy", "Ga", "Dy", "Dy", "Dy", "As", "Dy", "As", "As", "As", "Dy", "Dy", "Dy", "Dy", "Dy", "As", "Dy", "Dy", "Dy", "Dy", "Dy", "Dy", "Dy", "Dy", "Dy"], "cartesian_positions_angstrom": [[-1.697, 1.147, -16.361], [-6.814, 8.159, -15.593], [-3.638, 5.373, -14.989], [-2.44, 2.21, -13.387], [-1.088, 5.063, -13.689], [-4.369, 7.793, -13.702], [-2.161, 10.024, -13.702], [-5.04, 10.598, -13.26], [-1.752, 7.535, -12.275], [0.274, 1.469, -13.122], [-3.079, 4.857, -11.767], [-5.27, 6.896, -11.052], [-0.077, 3.916, -11.21], [1.113, 6.547, -10.512], [-3.984, 9.758, -10.825], [-0.452, 0.542, -10.463], [-1.661, 6.041, -9.76], [1.851, 2.17, -9.654], [-1.915, 8.272, -8.757], [-2.021, 3.952, -8.546], [-6.077, 8.015, -8.508], [1.912, 4.265, -8.308], [-0.079, 8.039, -7.144], [-3.922, 8.05, -7.235], [-0.095, 3.964, -6.987], [-8.027, 7.981, -7.014], [0.003, 1.97, -5.617], [-0.024, 6.037, -5.669], [-3.997, 6.047, -5.716], [-4.006, 9.969, -5.668], [-6.015, 6.015, -4.253], [2.005, 2.005, -4.253], [2.005, 6.015, -4.253], [-2.005, 6.015, -4.253], [-6.015, 8.019, -2.835], [2.005, 4.01, -2.835], [-2.005, 4.01, -2.835], [-2.005, 8.019, -2.835], [-4.01, 4.01, -1.418], [-4.01, 8.019, -1.418], [4.01, 4.01, -1.418], [0.0, 4.01, -1.418], [-4.01, 6.015, 0.0], [-4.01, 10.024, 0.0], [0.0, 2.005, 0.0], [0.0, 6.015, 0.0], [2.005, 6.015, 1.418], [-2.005, 6.015, 1.418], [-6.015, 6.015, 1.418], [2.005, 2.005, 1.418], [-2.005, 4.01, 2.835], [-2.005, 8.019, 2.835], [-6.015, 8.019, 2.835], [2.005, 4.01, 2.835], [4.01, 4.01, 4.253], [0.0, 4.01, 4.253], [0.0, 8.019, 4.253], [-4.01, 8.019, 4.253], [-0.014, 2.002, 5.703], [0.046, 6.016, 5.66], [-4.029, 6.026, 5.67], [-4.049, 10.026, 5.68], [-2.042, 9.982, 7.066], [-1.988, 5.934, 7.008], [-1.993, 2.014, 7.159], [1.982, 2.085, 7.122], [-1.885, 7.937, 8.493], [-6.052, 8.018, 8.545], [1.926, 4.034, 8.684], [-1.869, 4.056, 8.551], [-0.116, 5.425, 10.37], [-3.9, 7.501, 9.93], [-3.717, 4.565, 10.066], [3.838, 4.149, 10.288], [-2.193, 9.9, 10.589], [2.059, 1.911, 10.761], [-1.117, 2.354, 11.438], [-3.375, 3.798, 13.005], [-3.757, 7.644, 12.907], [-3.653, 11.765, 13.172], [-1.417, 5.844, 12.942], [0.539, 3.981, 13.913], [-1.722, 9.593, 13.427], [-5.653, 9.764, 13.631], [-1.353, 1.867, 14.104], [-1.596, 6.788, 15.752], [-3.963, 9.53, 16.013], [-2.421, 2.755, 16.564], [-4.899, 6.347, 16.078], [0.755, 1.303, 16.227], [-0.089, 4.4, 16.901], [-0.114, 6.033, 19.546], [-2.337, 8.473, 18.667], [2.607, 3.58, 18.263], [-3.211, 5.295, 18.842], [-5.702, 8.082, 19.086], [-0.329, 2.464, 19.375], [-3.037, 7.07, 22.08], [-3.658, 10.158, 21.212], [1.787, 4.371, 21.528]]}}], "notes_on_the_results": {"notes": ["in cells 1 and 2 the two interfaces together are rich in the semiconductor's anions, as the search could choose among a face's endings and add atoms; a real contact with fewer to draw on could have another barrier", "in cell 1 none of the contact's atoms is clear of the semiconductor's, so the Fermi level is the reacted layer's, which needn't be a metal", "at electron barriers under 0.23 eV the Fermi level is inside r²SCAN's own conduction band, whose electrons may hold the barrier up", "in all of its cells the two crystals have mixed, so the interface isn't abrupt: the barrier there is that of the mixed layer found, and not of the contact's own crystal and face, and the interface energy includes the heat of that reaction, as far as this thin cell and short search let it go", "the search could add or remove atoms at the chemical potentials given, as if from a reservoir, and the interface energy includes what that gained; had the two crystals been their only source, with pure elements left over, the same cells would give −3.26 J/m², or less if those elements reacted in turn", "the calculated gap is 0.2 to 0.4 eV narrower than the measured one"]}, "run_times": ["structure search with the learned potential PET-MAD, 3 runs (100 to 143 atoms): 465 to 738 s each on 16 vCPUs (AMD EPYC).", "r²SCAN relaxation in our DFT code, 2 runs (100 to 143 atoms): 116 to 257 s each on 16 vCPUs (AMD EPYC).", "r²SCAN single point in our DFT code (143 atoms): 1,086 s on 60 vCPUs (AMD EPYC).", "r²SCAN single point in our DFT code (100 atoms): 277 s on 16 vCPUs (AMD EPYC)."]}